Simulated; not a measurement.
{"formula": "LiMg4Os2H13", "space_group": "P6_3/mmc", "property": "point defect", "of": {"defect": "Mg on Os's site"}, "method": {"name": "DD-RSH-CAM supercell at one k-point, with the atoms held where r²SCAN left them after a search in PBEsol, and corrected for its size", "program": "VASP 6.6.1, with our DFT code for the band gap and the permittivities, and pydefect 0.10.1 for the correction"}, "notes": ["Charges from +2 to −2 were calculated, in a supercell of 160 atoms whose images lie 9.4 Å apart. There, at one mean-value k-point, away from Γ, VASP relaxed 17 defect structures with PBEsol, and then, with r²SCAN, the best at each charge that the defect held. A relaxation stops, often at its first step in the second functional, once it is predicted to gain under 4 meV more in the first or 8 meV in the second, and that gain is counted. One that runs out of steps may have up to 50 meV left. The size correction (after Kumagai and Oba) uses a static permittivity of 8.5 to 18.9 by axis.", "An electron that might trap itself beside it wasn't sought. This Mg has no valence electron left to give once the defect's charge is 0, so at +2 the further holes are on the host's atoms. Only the nearest neighbours are listed, so longer bonds may be left out.", "The remaining notes are on the crystal's structure and ground state.", "The gap in r²SCAN is typically 20 to 30% too narrow, by our tests.", "With spin–orbit coupling a gap in r²SCAN is usually too narrow, so it needn't be nearer the real one than the gap without."], "values": {"host_band_gap_eV": 5.81, "stable_charges": [2, 0], "transition_levels": [{"charges": "+2/0", "above_valence_band_eV": 3.21, "below_conduction_band_eV": 2.59}]}, "structure": {"cell": {"a": 4.696, "c": 18.359}, "sites": [["Li", "2c", "1/3", "2/3", 0.25], ["Mg", "4e", 0, 0, 0.1493], ["Mg", "4f", "1/3", "2/3", 0.5525], ["Os", "4f", "1/3", "2/3", 0.1046], ["H", "2b", 0, 0, 0.25], ["H", "12k", 0.1648, 0.3296, 0.0514], ["H", "12k", 0.4992, 0.9984, 0.1604]], "relaxed_in": "r²SCAN", "starting_structure": "a calculated one from the Materials Project"}, "ground_state": {"method": "r²SCAN", "program": "our DFT code", "energy_above_hull_meV_per_atom": 0, "magnetic_order": "none"}, "notes_on_the_results": {"notes": ["VASP then ran DD-RSH-CAM on three of the defect's structures and on the perfect cell, with the atoms held. Those are the states that were stable in r²SCAN or might become so, and the hybrid hasn't tested any other charge. The valence-band top is the perfect cell's highest level, moved by r²SCAN's step from its k-point to the true top, and the gap of 5.8 eV is DD-RSH-CAM's by our DFT code. These values leave out spin–orbit coupling, which narrows the ground state's gap by 0.13 eV. DD-RSH-CAM's share of exact exchange falls from 100% at short range to 24% at long range, which is the inverse of the crystal's electronic permittivity, and is half way between at 0.4 Å. Where a band edge is made of d levels whose shell isn't full, DD-RSH-CAM's gap can be far too wide: by 1 to 3 eV in the monoxides from MnO to NiO (Liu et al., 2020, J. Phys.: Condens. Matter 32, 015502). In our tests it is 0.7 eV too wide in TiO₂, whose shell is empty, and in LiCoO₂, whose cobalt has no moment, it is 6.5 eV where HSE06 gives 4.2.", "As the Fermi level rises through the gap, the defect's charge goes from +2 to 0. (+2/0) lies 3.21 eV above the valence-band top and 2.59 eV below the conduction-band bottom. It takes more than one electron at once (negative U), and there the charge +1 lies 0.88 eV higher. No negative state was found to be stable in the gap.", "Counting from the valence-band top, the study from r²SCAN's energies, in HSE06's gap of 4.6 eV, has (+2/0) at 2.50 eV. That puts (+2/0) 2.09 eV below HSE06's conduction-band bottom.", "At a charge of 0, it has 6 H at 1.78 to 1.85 Å, where Os had 6 H at 1.69 Å, and 4 H atoms have moved 0.7 to 0.8 Å off their sites. At a charge of +2, it has 5 H at 1.81 Å, where Os had 6 H at 1.69 Å (of which 1 H is now 2.54 Å away), and 2 H atoms have moved 1.5 to 1.8 Å off their sites."], "on_the_method": {"known_error": "This sort of defect wasn't checked systematically, but donors' levels deeper than 0.1 eV were 0.4 eV from measured ones on average, and anion vacancies' 0.2 eV."}}, "run_times": {"this_property": ["Our DFT code, r²SCAN DFPT permittivity and Born charges with their ground state (40 atoms, 50 k-points, further k-points of its own for the field's response): 14 s on 16 vCPUs (AMD EPYC).", "Our DFT code, RPA@r²SCAN dielectric matrix at one q-point with its ground state (40 atoms, 4 k-points, 1,463 empty bands, 150 eV screening cutoff): 37 s on 16 vCPUs (AMD EPYC).", "Our DFT code, DD-RSH-CAM single point (40 atoms, 16 k-points): 41 s on 16 vCPUs (AMD EPYC).", "Our DFT code, DD-RSH-CAM's screened stand-in single point with band energies (40 atoms, 16 k-points, bands at 1 k-point): 40 s on 16 vCPUs (AMD EPYC).", "Our DFT code, HSE06 single point with band energies (40 atoms, 16 k-points, bands at 1 k-point): 35 s on 16 vCPUs (AMD EPYC).", "Our DFT code, r²SCAN single point with band energies (40 atoms, 72 k-points, bands at 4 k-points): 14 s on 4 vCPUs (AMD EPYC).", "Our DFT code, r²SCAN DFPT Γ-point phonons, permittivity and Born charges with their ground state (40 atoms, 50 k-points, further k-points of its own for the field's response): 68 s on 16 vCPUs (AMD EPYC).", "pydefect, finite-size charge corrections, 18 runs: 2 to 4 s each on 4 vCPUs (AMD EPYC), summing to 50 s.", "Its runs, timed or not, include those on the perfect crystal, and the semilocal search for the defect's structures."]}}